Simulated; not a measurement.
{"fragment": "Ni(Me-amd)2", "formula": "NiC8H18N4", "abbreviations": {"Me-amd": "N,N'-dimethylacetamidinate, C4H9N2"}, "face": "NiAl(110)", "about": "Part of a network of reactions for the thermal atomic layer deposition of NiAl on itself. The slab was cut from the crystal at rev-vdW-DF2's lattice (a = 2.881 Å), and is 6.2 Å thick, with its lowest 50% of atoms held and Al and Ni outermost. In rev-vdW-DF2 it had the lowest surface energy of 8 endings of 5 low-index faces that aren't polar, each in its smallest cell, at chemical potentials midway between those of the film's equilibria with its two neighbouring solids. In rev-vdW-DF2's tests of this slab with Cl, CO and an adatom, a finer k-mesh than the energies' moved an energy of adsorption by up to 0.02 eV (1.2%), a wider cell (where the site was the same) by 0.01 eV (1.1%), and more held layers by 0.04 eV (2.9%), where the percentages are of those energies' mean size.", "method": "Plane-wave PAW DFT. rev-vdW-DF2 made the structures and vibrations, from starts that learned potentials proposed, and r²SCAN+rVV10, optB88-vdW and RPBE are single points on those structures. optB88-vdW is close kin to rev-vdW-DF2, so their agreement shows little, and RPBE has no dispersion, so it binds large fragments too weakly. A star marks what is adsorbed. Each fragment is alone in its cell on a clean face, where a film that grows is crowded and rough. Energies are electronic, with no zero-point energy unless they say so. The slab is Al56Ni56, with its lowest 56 atoms held, in a cell of 1.64 nm² by 25 Å, with a dipole correction. Its k-mesh is 2×2 shifted for structures and 3×3 for energies, which are extrapolated from a Gaussian smearing of 0.2 eV. Each energy had a search for lower electronic states. rev-vdW-DF2's also tested for a magnet, and the other methods have spin only where it found one. Free molecules and solids were relaxed in rev-vdW-DF2 too, in cells and meshes of their own, and each method has one cutoff for them and the slab. Atoms count as bonded within 1.22 times the sum of their covalent radii plus 0.1 Å, and hollows of different stacking aren't told apart. Wavenumbers are with the slab held still, so by the reduced mass the stretch of a bond to one of its atoms is too low, by up to about half where that atom is much the lighter.", "search": "The learned potential PET-MAD relaxed 112 starts, which were made by bringing the free molecule down onto the face, and as that could put its centre on the slab, 72 more that were docked. It then tried 96 changes to the lowest. Another learned potential relaxed 144 more starts. DFT relaxed 5 of the proposed structures. Its state came from none of those searches' starts, but from a second search or a saddle's descent.", "known_errors": ["Against 9 binding energies of H, O and small molecules on Ru, Rh and Ir, derived from measurements, the mean absolute error was 0.33 eV (29% of the mean size) in rev-vdW-DF2, 0.49 (43%) in r²SCAN+rVV10, 0.33 (29%) in optB88-vdW and 0.29 (25%) in RPBE. In rev-vdW-DF2, all of them were too strong. RPBE's error is mostly that of NH₃ and two alkanes, which it binds too weakly or not at all. In rev-vdW-DF2, 7 differences between them of over 0.2 eV (0.61 on average) were 25% off, and 100% had the right sign. So rev-vdW-DF2 missed our pass mark (0.2 eV and 25%, with differences under 50% off and 85% right in sign). Trends between faces are barely tested. No measured case had a halogen, a precursor or a large ligand, or was on Mo or a compound.", "In all 26 whole reactions that were checked against tabulated enthalpies (of metal halides, carbonyls and RuO₄), all four methods put the way from the gaseous precursor to the film too far uphill, by a mean 1.6 to 1.9 eV a molecule (47% to 57% of the mean size). Their spread doesn't show this error, and how it's shared among the steps is unknown.", "A random 75 early fragments were searched again, about three times as hard and from another seed. In rev-vdW-DF2 that found a state over 0.1 eV lower (3% of a mean formation energy) in 6 of them, by at most 0.8 eV. The larger ones among them had had about 50 to 65 starts on PET-MAD, where later ones have 112."], "adsorption_energy_eV": {"reaction": "Ni(Me-amd)2(g) → Ni(Me-amd)2*", "rev-vdW-DF2": -3.33, "r²SCAN+rVV10": -3.45, "optB88-vdW": -3.51, "RPBE": -0.98, "range": "2.53 eV, 90% of their mean size (0.18 eV without RPBE)", "signs": "agree"}, "formation_energy_eV": {"reaction": "Ni(solid) + 8 CH4(g) + 4 NH3(g) → Ni(Me-amd)2* + 13 H2(g)", "rev-vdW-DF2": 7.11, "r²SCAN+rVV10": 8.24, "optB88-vdW": 6.7, "RPBE": 11.12, "range": "4.42 eV, 53% of their mean size (1.54 eV without RPBE)", "signs": "agree"}, "desorption": {"about": "Whole, by detailed balance with an ideal gas, assuming that every collision sticks with no barrier, on 15 sites a nm². It may react sooner. The adsorbate's atoms vibrate harmonically on a rigid slab, with imaginary modes and those under 50 cm⁻¹ raised to that, which understates the entropy of what is loosely bound.", "°C": [200, 300, 400], "rev-vdW-DF2_zero_point_change_on_adsorbing_eV": 0.07, "free_energy_of_adsorption_at_10_Pa_eV": {"rev-vdW-DF2": [-1.59, -1.23, -0.88], "r²SCAN+rVV10": [-1.71, -1.35, -1.0], "optB88-vdW": [-1.76, -1.41, -1.06]}, "log10_rate_constant_per_s": {"rev-vdW-DF2": [-13.2, -7.2, -3.0], "r²SCAN+rVV10": [-14.4, -8.2, -3.8], "optB88-vdW": [-15.0, -8.7, -4.3], "range": [1.8, 1.5, 1.3]}, "unbound_at_this_structure_or_too_weakly_bound_for_a_rate_in": ["RPBE"]}, "in_rev-vdW-DF2": {"bonded": "Ni to 2 Al and 2 Ni; N to 1 Al (×4)", "bonds_to_the_slab_Å": {"Ni1–Ni(s)": [2.5, 2.5], "Ni1–Al(s)": [2.62, 2.63], "N6–Al(s)": [2.02], "N12–Al(s)": [2.0], "N21–Al(s)": [2.03], "N27–Al(s)": [2.0]}, "own_bonds_Å": {"Ni1–N6": 1.95, "C2–N6": 1.48, "N6–C7": 1.39, "C7–C8": 1.51, "C7–N12": 1.32, "N12–C13": 1.47, "Ni1–N21": 1.95, "C17–N21": 1.48, "N21–C22": 1.39, "C22–C23": 1.51, "C22–N27": 1.32, "N27–C28": 1.47}, "bader_charge_e": -1.64, "bader_charges_e": {"Ni1": 0.19, "C2": 0.29, "N6": -1.27, "C7": 0.93, "C8": 0.02, "N12": -1.31, "C13": 0.32, "C17": 0.29, "N21": -1.27, "C22": 0.93, "C23": 0.02, "N27": -1.31, "C28": 0.32}, "work_function_eV": {"clean": 4.87, "with_it": 3.27}, "d_band_centre_of_the_bonded_atoms_when_clean_eV": -1.54, "largest_move_of_a_slab_atom_Å": 0.22, "wavenumbers_cm-1": "43 45 62 88 89 97 100 122 140 163 164 167 170 175 186 201 204 219 223 242 254 260 270 354 356 404 416 434 436 513 515 536 543 605 612 789 790 938 941 987 989 1009 1010 1071 1072 1083 1083 1090 1091 1101 1101 1128 1128 1286 1287 1347 1349 1371 1373 1397 1399 1407 1410 1416 1418 1425 1427 1431 1432 1436 1437 1454 1455 1489 1490 2905 2906 2908 2911 2930 2931 2973 2974 2978 2978 2980 2981 2996 2996 3007 3008 3061 3061", "poses_and_their_eV_above_it_on_the_structures_mesh": [["Ni to 2 Al and 2 Ni; N to 1 Al (×4)", 0.0], ["Ni to 2 Al and 2 Ni; N to 1 Al (×3)", 0.38], ["Ni to 1 Al and 2 Ni; N to 1 Al (×2); N to 1 Ni", 0.42], ["Ni to 1 Ni; N to 1 Al (×4); C to 1 Ni (×2)", 0.51]], "structure_Å": "Ni1 0.00 0.00 1.75; C2 2.15 -1.49 2.94; H3 2.43 -2.44 3.43; H4 2.07 -0.69 3.69; H5 2.96 -1.23 2.25; N6 0.91 -1.68 2.14; C7 -0.14 -2.29 2.83; C8 -0.20 -2.15 4.33; H9 0.17 -3.06 4.83; H10 -1.24 -2.00 4.65; H11 0.39 -1.30 4.68; N12 -1.02 -3.06 2.19; C13 -2.07 -3.68 2.99; H14 -2.55 -4.46 2.39; H15 -1.68 -4.16 3.90; H16 -2.86 -2.95 3.27; C17 -2.15 1.49 2.93; H18 -2.44 2.43 3.42; H19 -2.96 1.22 2.25; H20 -2.07 0.69 3.69; N21 -0.91 1.68 2.14; C22 0.13 2.30 2.83; C23 0.19 2.16 4.33; H24 -0.19 3.08 4.82; H25 1.23 2.02 4.66; H26 -0.41 1.32 4.68; N27 1.01 3.06 2.19; C28 2.06 3.70 3.00; H29 2.53 4.48 2.39; H30 1.66 4.17 3.90; H31 2.84 2.97 3.28; Al(s) -1.18 1.70 0.13; Al(s) 1.18 -1.70 0.13; Ni(s) 1.23 0.80 -0.27; Ni(s) -1.23 -0.81 -0.27; Al(s) -1.17 -3.32 0.22; Al(s) 1.17 3.31 0.22"}, "run_times": ["a search for a fragment's poses with the learned potential PET-MAD (143 atoms): 3,121 s on 16 vCPUs (AMD EPYC).", "relaxations with a learned potential, and not DFT (143 atoms): 29 s on one shared H100.", "rev-vdW-DF2 relaxation of a slab, 6 runs (112 to 143 atoms): 39 to 1,063 s each on 16 vCPUs (AMD EPYC).", "rev-vdW-DF2 single point on a slab, with a search for lower electronic states, 3 runs (112 to 143 atoms): 30 to 602 s each on 16 vCPUs (AMD EPYC).", "r²SCAN+rVV10 single point on a slab, with a search for lower electronic states, 2 runs (112 to 143 atoms): 181 to 345 s each on 16 vCPUs (AMD EPYC).", "optB88-vdW single point on a slab, with a search for lower electronic states, 2 runs (112 to 143 atoms): 49 to 102 s each on 16 vCPUs (AMD EPYC).", "RPBE single point on a slab, with a search for lower electronic states, 2 runs (112 to 143 atoms): 39 to 67 s each on 16 vCPUs (AMD EPYC).", "rev-vdW-DF2 force constants of an adsorbate by finite differences in the DFT code, 6 runs (143 atoms): 841 to 1,824 s each on 16 vCPUs (AMD EPYC, Intel Xeon)."]}